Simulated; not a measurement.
{"formula": "Sc2Rh5GaB2", "space_group": "P4/mbm", "property": "orbital make-up of the electronic states", "method": {"name": "r²SCAN, with Löwdin's projections of the states", "program": "our DFT code", "known_error": "In our tests on 61 crystals, our DFT code and VASP agreed within 0.05 eV on a centre and 1 point on a share nine times in ten, but another choice of orbitals often changes a share by 10 to 60% of itself, and typically moves a centre by 0.1 eV, or by 0.3 for an early metal's d and 0.7 for a metal's p."}, "notes": ["Our DFT code projects the states on free atoms' orbitals, made orthogonal by Löwdin's method, and our own script averages over energy, so counts and shares are approximate.", "A shell's centre is the mean energy of the middle 80% of its filled states, over all its element's atoms, and its marks are the means around their 10% and 90% points. Its count includes its share of the bonds, so a formally empty shell has one too.", "Energies are from the Fermi level, and states are counted down to −12 eV, or −17 for Sc 3d, Ga 4s, Ga 4p and B 2p. A shell may have gaps between its marks, so its centre is a mean and needn't be a level. Weight in a distant band can pull a mark far out, and the centre too.", "Densities of states are of both spins, and are converged to about 5%, except beside narrow peaks and in dips. Those at the Fermi level are averaged over about 0.1 eV, so beside a steep edge they take in its tail.", "The rest of the states lies in shells that aren't named, such as most elements' outer s, or in no orbital, as between the atoms. Most metals' empty p shells aren't projected on, so their neighbours' counts and shares take in part of that weight.", "The d shell of Sc is wide enough to take in part of the neighbours' states, so its weight in the filled states and at the Fermi level can be too high."], "structure": {"cell": {"a": 9.256, "c": 3.06}, "sites": [["Sc", "4g", 0.1746, 0.6746, 0], ["Rh", "2c", 0, 0.5, 0.5], ["Rh", "8j", 0.0711, 0.2164, 0.5], ["Ga", "2a", 0, 0, 0], ["B", "4g", 0.3753, 0.8753, 0]], "relaxed_in": "r²SCAN", "starting_structure": "a measured one from the Crystallography Open Database"}, "values": {"filled_shells": {"Sc 3d": {"electrons_per_atom": 1.7, "centre_eV": -2.82, "lower_mark_eV": -6.0, "upper_mark_eV": -0.5}, "Rh 4d": {"electrons_per_atom": 8.3, "centre_eV": -3.18, "lower_mark_eV": -5.6, "upper_mark_eV": -1.4}, "Ga 4s": {"electrons_per_atom": 1.1, "centre_eV": -7.41, "lower_mark_eV": -9.1, "upper_mark_eV": -4.3}, "Ga 4p": {"electrons_per_atom": 2.3, "centre_eV": -3.55, "lower_mark_eV": -6.7, "upper_mark_eV": -1.0}, "B 2p": {"electrons_per_atom": 2.5, "centre_eV": -4.47, "lower_mark_eV": -6.3, "upper_mark_eV": -1.3}}, "states_at_the_fermi_level_per_eV_per_atom": 0.25, "mean_states_per_eV_per_atom_in_ranges_from_the_fermi_level": {"−1.5 to 0 eV": 0.47, "−0.3 to 0 eV": 0.38, "0 to 0.3 eV": 0.16, "0 to 1.5 eV": 0.42}, "shares_at_the_fermi_level_percent": {"Rh 4d": 47, "Sc 3d": 23, "B 2p": 12, "Ga 4p": 6, "the rest": 12}, "states_at_the_fermi_level_per_eV_per_atom_of_its_element": {"Sc 3d": 0.28, "Rh 4d": 0.23, "Ga 4s": 0.009, "Ga 4p": 0.14, "B 2p": 0.15}}, "ground_state": {"method": "r²SCAN", "program": "our DFT code", "energy_above_hull_meV_per_atom": 0, "magnetic_order": "none"}, "notes_on_the_results": {"notes": ["Within 1.5 eV of the Fermi level the density of states, per eV and atom and averaged over about 0.1 eV, is highest (1.00) at the lower end of that range. Within 1.5 eV of the Fermi level it is lowest (0.14) at +0.20 eV."]}, "run_times": {"this_property": ["Our DFT code, r²SCAN single point with density of states (20 atoms, 192 k-points, 1,029-point k-mesh for the density of states): 51 s on 16 vCPUs (Intel Xeon)."]}}